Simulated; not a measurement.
{"formula": "Ba2Fe2OS2F2", "space_group": "I4/mmm", "property": "phonon spectrum", "method": {"name": "harmonic phonons by finite displacements in r²SCAN", "program": "The DFT code for the forces and phonopy 4.13 for the interpolation, with our own scripts for the force constants and sums", "known_error": "In our tests of r²SCAN on magnetic insulators, mostly with a U, the highest optical frequency at Γ, without any longitudinal shift, was typically 1% from the measured one and at worst 35% (17 crystals), and the entropy, which lacks the spins' part, up to 22% too low (4)."}, "notes": ["The force constants are from frozen waves at 8 distinct wavevectors, on a superlattice that is at least 11 Å across.", "In its magnetic state the force constants repeat in a cell 2 times the primitive one, in which modes are counted.", "The LO–TO splitting is from Born charges and ε∞ found by perturbation theory with PBEsol+U, on the crystal as relaxed in PBEsol+U, with a U of 3.5 eV on Fe, so the longitudinal modes and the highest frequency are less sure than the rest.", "The modes are counted in a larger cell than the crystal's primitive one, and each wave holds several of the crystal's own. So Γ, the zone's boundary and a wave that doubles the cell are here the larger cell's, and no frequency counts as the crystal's value at one of those.", "The sums over the modes are given whether or not the crystal survives to each temperature, and leave out anharmonicity, thermal expansion and the spins' part.", "An instability between the calculated wavevectors could be missed, as could a weak one to a uniform strain.", "The Debye temperature is that of a Debye spectrum with the same mean frequency, and can lie far from the usual one, which rests on the sound waves.", "The dispersion's lines are in the reciprocal axes of the conventional cell, and run from Γ up to the wave that doubles the cell in which modes are counted, so each point also has the modes that are folded onto it. A point with * is interpolated, which is least sure for the lowest branches, and can make a real mode imaginary. At ζ = 0 the longitudinal modes have their shift for that direction. The moments make some equivalent directions unlike. Each line is only one of those, and its indices don't say which.", "Wavevectors q are in the reciprocal axes of the conventional cell.", "The remaining notes are on the crystal's structure and ground state.", "r²SCAN can choose the wrong magnetic order, or give one to a crystal that really has none.", "r²SCAN puts the magnetic metals Cr, Fe and Co too low in energy beside many of their compounds, so this crystal's energy above the hull may be too high."], "caution": "The crystal's structure or ground state is in some doubt; see the notes after the results.", "structure": {"cell": {"a": 4.106, "c": 19.222}, "sites": [["Ba", "4e", 0, 0, 0.1659], ["Fe", "4c", 0, 0.5, 0], ["O", "2a", 0, 0, 0], ["S", "4e", 0, 0, 0.4147], ["F", "4d", 0, 0.5, 0.25]], "relaxed_in": "r²SCAN", "starting_structure": "a measured one from the Crystallography Open Database"}, "values": {"has_imaginary_modes": false, "highest_frequency_cm-1": 461, "dispersion_in_the_larger_cell_cm-1": {"(ζ, 0, 0)": {"ζ = 0": [0, 0, 0, 74, 75, 83, 83, 87, 89, 90, 96, 97, 97, 100, 119, 120, 121, 135, 139, 148, 149, 156, 175, 180, 182, 182, 186, 189, 189, 195, 203, 203, 208, 210, 210, 215, 216, 227, 227, 227, 263, 265, 279, 280, 280, 281, 298, 315, 317, 324, 397, 410, 418, 457], "ζ = 1/2*": [69, 69, 75, 75, 75, 75, 78, 79, 104, 104, 110, 110, 115, 116, 135, 137, 139, 145, 146, 160, 160, 162, 164, 170, 177, 177, 190, 191, 191, 195, 201, 201, 228, 231, 235, 235, 240, 247, 247, 248, 248, 249, 252, 260, 263, 263, 285, 285, 293, 293, 379, 420, 435, 461], "ζ = 1": [44, 44, 47, 47, 71, 73, 87, 89, 90, 90, 90, 97, 97, 100, 119, 120, 121, 135, 139, 148, 149, 155, 174, 176, 180, 182, 182, 189, 189, 195, 195, 208, 210, 210, 210, 215, 216, 227, 227, 227, 244, 263, 280, 280, 280, 295, 298, 315, 317, 373, 397, 397, 418, 418]}, "(ζ, ζ, 0)": {"ζ = 0": [0, 0, 0, 74, 75, 83, 83, 87, 89, 90, 96, 97, 97, 100, 119, 120, 121, 135, 139, 149, 149, 155, 176, 180, 182, 182, 185, 189, 189, 195, 202, 203, 208, 210, 210, 215, 216, 227, 227, 227, 263, 265, 279, 280, 280, 281, 298, 315, 317, 324, 397, 410, 418, 457], "ζ = 1/4*": [59, 65, 68, 72, 73, 81, 86, 88, 94, 105, 106, 109, 111, 112, 113, 118, 123, 132, 135, 143, 160, 164, 171, 171, 176, 192, 193, 195, 198, 200, 201, 202, 205, 217, 221, 222, 234, 238, 242, 242, 243, 250, 253, 261, 270, 271, 296, 297, 305, 307, 400, 416, 420, 456], "ζ = 1/2": [44, 44, 47, 47, 71, 73, 87, 89, 90, 90, 90, 97, 97, 100, 119, 120, 121, 135, 139, 148, 149, 155, 174, 176, 180, 182, 182, 189, 189, 195, 195, 208, 210, 210, 210, 215, 216, 227, 227, 227, 244, 263, 280, 280, 280, 295, 298, 315, 317, 373, 397, 397, 418, 418]}, "(0, 0, ζ)": {"ζ = 0": [0, 0, 0, 74, 74, 83, 83, 87, 89, 90, 97, 97, 100, 112, 119, 120, 121, 135, 139, 148, 149, 149, 174, 176, 180, 182, 182, 189, 189, 195, 195, 208, 210, 210, 210, 215, 216, 227, 227, 227, 242, 263, 280, 280, 281, 298, 298, 315, 317, 368, 397, 397, 418, 418], "ζ = 1/2*": [24, 24, 38, 64, 64, 88, 88, 88, 88, 90, 97, 97, 99, 100, 120, 120, 120, 137, 137, 149, 149, 152, 175, 175, 180, 182, 182, 189, 189, 195, 195, 209, 209, 210, 210, 215, 216, 227, 227, 227, 243, 263, 280, 280, 280, 297, 298, 315, 316, 370, 397, 397, 418, 418], "ζ = 1": [44, 44, 47, 47, 71, 73, 87, 89, 90, 90, 90, 97, 97, 100, 119, 120, 121, 135, 139, 148, 149, 155, 174, 176, 180, 182, 182, 189, 189, 195, 195, 208, 210, 210, 210, 215, 216, 227, 227, 227, 244, 263, 280, 280, 280, 295, 298, 315, 317, 373, 397, 397, 418, 418]}}, "density_of_states": {"bin_width_cm-1": 25, "percent_of_modes": [0, 1, 6, 12, 10, 9, 4, 14, 10, 8, 9, 5, 4, 0, 0, 2, 3, 1, 2]}, "mean_frequency_cm-1": 194, "mean_frequency_by_element_cm-1": {"Ba": 105, "Fe": 150, "O": 338, "S": 206, "F": 242}, "debye_temperature_of_the_mean_frequency_K": 372, "widest_gap_cm-1": 0, "zero_point_energy_meV_per_atom": 36.1, "vibrational_free_energy_meV_per_atom": {"50 K": 36, "100 K": 32, "200 K": 16, "298 K": -12, "600 K": -137, "1000 K": -363}, "vibrational_entropy_J_per_K_mol_atoms": {"50 K": 2.9, "100 K": 9.8, "200 K": 22.1, "298 K": 30.9, "600 K": 47.6, "1000 K": 60.1}, "isochoric_heat_capacity_J_per_K_mol_atoms": {"50 K": 6.1, "100 K": 14.2, "200 K": 20.8, "298 K": 22.9, "600 K": 24.4, "1000 K": 24.7}, "isochoric_specific_heat_at_298_K_J_per_g_K": 0.408, "mean_on_site_force_constant_N_per_m": {"Ba": 107, "Fe": 89, "O": 119, "S": 86, "F": 69}, "rms_displacement_along_one_axis_at_298_K_Å": {"Ba": 0.088, "Fe": 0.099, "O": 0.097, "S": 0.091, "F": 0.104}, "rms_displacement_along_one_axis_at_0_K_Å": {"Ba": 0.037, "Fe": 0.049, "O": 0.062, "S": 0.053, "F": 0.064}, "rms_displacement_by_axis_at_298_K_Å": {"Ba": {"c": 0.093, "perpendicular to c": 0.086}, "Fe": {"c": 0.109, "perpendicular to c": 0.094}, "O": {"c": 0.124, "perpendicular to c": 0.08}, "S": {"c": 0.089, "perpendicular to c": 0.093}, "F": {"c": 0.11, "perpendicular to c": 0.102}}}, "ground_state": {"method": "r²SCAN", "program": "dft", "energy_above_hull_meV_per_atom": 39, "magnetic_order": "antiferromagnetic"}, "notes_on_the_results": {"notes": ["At Γ the optical modes are at 74 (×2), 83 (×2), 87, 89, 90, 96, 97, 97, 100, 119, 120, 121, 135, 139, 148, 149, 149, 174, 176, 180, 182 (×2), 189 (×2), 195, 195, 203, 208, 210 (×2), 210, 215, 216, 227, 227, 227, 263, 265, 280 (×2), 281, 298, 315, 317, 324, 397 (×2), 418 and 418 cm⁻¹. That is without the field of a longitudinal wave, with which the highest is 457 cm⁻¹.", "On the zone's boundary, where a wave doubles the cell, the lowest mode at each point is 44 cm⁻¹ at q = (0, 0, 1), 60 cm⁻¹ at q = (1/4, 1/4, 0), 63 cm⁻¹ at q = (1/4, 1/4, 1/2), 67 cm⁻¹ at q = (1/4, 1/4, 1) and 71 cm⁻¹ at q = (1/2, 0, 1/2). The softest has 84% of its kinetic energy on Ba and 12% on F, and moves the atoms mostly perpendicular to c.", "The spectrum has no gap wider than 6 cm⁻¹.", "The forces are those of its calculated antiferromagnetic order at 0 K.", "The remaining notes are on the crystal's structure and ground state.", "Without a U, the gap in r²SCAN of a compound with moments on an open d shell can be several times too narrow."]}, "run_times": {"this_property": ["r²SCAN single point, 147 runs (spin-polarised): from 85 s (36 atoms, 96 k-points) to 19 min (72 atoms, 48 k-points) on 16 vCPUs, summing to 14 h.", "PBEsol+U single point, 3 runs (36 atoms, spin-polarised): from 12 s (18 k-points) to 24 s (75 k-points) on 16 vCPUs (AMD EPYC), summing to 52 s.", "PBEsol+U search for the lowest filling of the orbitals (36 atoms, 9 k-points, spin-polarised, light settings): 2.3 min on 4 vCPUs (AMD EPYC).", "PBEsol+U relaxation (36 atoms, 18 k-points, spin-polarised, 6 steps): 30 s on 16 vCPUs (AMD EPYC).", "PBEsol+U single point with band energies, 3 runs (36 atoms, 75 k-points, spin-polarised): from 40 s (bands at 10 k-points) to 67 s (bands at 61 k-points) on 16 vCPUs (AMD EPYC), summing to 2.9 min.", "PBEsol+U DFPT permittivity and Born charges with their ground state (36 atoms, 32 k-points, 128-point k-mesh for the field's response in a reduced basis, spin-polarised): 9.8 min on 32 vCPUs (AMD EPYC).", "phonopy, phonon spectrum and thermal properties from given force constants (18 atoms): 4 s on 4 vCPUs (AMD EPYC).", "phonopy, phonon density of states from given force constants (18 atoms): 2 s on 4 vCPUs (AMD EPYC).", "phonopy, phonon dispersion from given force constants (18 atoms): 2 s on 4 vCPUs (AMD EPYC).", "Together these used 234 vCPU-hours."]}}